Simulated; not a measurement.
{"formula": "Li2PbGeTe4", "space_group": "Cm", "property": "effective masses", "method": {"name": "r²SCAN+rVV10 without spin–orbit coupling or phonons, as the bare bands' conductivity masses, averaged over each edge's carriers at 300 K", "program": "The DFT code and BoltzTraP2 26.3.1", "known_error": "Without spin–orbit coupling, masses in compounds of Tl, Pb, Bi, Po or At can be far off, and in our tests on two lead chalcogenides were about four times the measured ones or more."}, "notes": ["A carrier's mass is the harmonic mean over directions.", "The distance to the next band is the least at one k-point, among the states within 0.1 eV of the edge.", "Spin–orbit coupling on its heavy atoms can change the masses markedly.", "Coordinates of k are in the reciprocal axes of the conventional cell.", "The remaining notes are on the crystal's structure and ground state.", "The ground state's two gaps alone don't show whether spin–orbit coupling has inverted the bands.", "Without spin–orbit coupling, the gap in r²SCAN+rVV10 of a compound of Pb, Bi or Po can be far wider than the real one, as it is in PbTe and Bi₂Te₃."], "values": {"electron_mass_mₑ": 0.68, "electron_masses_by_direction_mₑ": {"at 10° from a": 0.6, "along b": 0.61, "at 10° from the normal to the ab plane": 0.93}, "electron_density_of_states_mass_mₑ": 0.72, "effective_density_of_conduction_states_at_300_K_per_cm3": 1.5e+19, "conduction_bottom_at": "zone-boundary point k = (1, 0, −0.5)", "distance_to_the_next_conduction_band_eV": 0.81, "hole_mass_mₑ": 0.52, "hole_masses_by_direction_mₑ": {"at 4° from a": 1.1, "across that direction": 0.41}, "hole_density_of_states_mass_mₑ": 0.53, "effective_density_of_valence_states_at_300_K_per_cm3": 9.6e+18, "valence_top_at": "zone-boundary point k = (1, 0, −0.5)", "distance_to_the_next_valence_band_eV": 0.33}, "structure": {"cell": {"a": 8.682, "b": 10.469, "c": 6.817, "beta": 129.08}, "sites": [["Li", "4b", 0, 0.2491, 0], ["Pb", "2a", 0.0505, 0, 0.5623], ["Ge", "2a", 0.4969, 0, 0.4871], ["Te", "2a", 0.1301, 0, 0.0774], ["Te", "2a", 0.5227, 0, 0.8872], ["Te", "4b", 0.1683, 0.2955, 0.4997]], "relaxed_in": "r²SCAN+rVV10", "starting_structure": "a calculated one from the Alexandria database"}, "ground_state": {"method": "r²SCAN+rVV10", "program": "dft", "energy_above_hull_meV_per_atom": 36, "magnetic_order": "none"}, "run_times": {"this_property": ["r²SCAN+rVV10 single point with band energies, 6 runs (8 atoms, 90 k-points): from 11 s (bands at 68 k-points) to 44 s (bands at 320 k-points) on 16 vCPUs, summing to 2.2 min.", "BoltzTraP2, band interpolation and Boltzmann transport (8 atoms, 3 bands, 675 irreducible k-points): 27 s on 4 vCPUs (AMD EPYC).", "Together these used 37 vCPU-minutes."]}}